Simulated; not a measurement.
{"formula": "BSe", "space_group": "R-3m", "property": "band gap", "method": {"name": "HSE06, without phonons or spin–orbit coupling, but for the values that name the coupling", "program": "dft", "known_error": "In our tests on 150 semiconductors to which it gave 1 to 4 eV, HSE06 missed the measured gap by 0.3 eV on average, and was up to about 1 eV too narrow in ionic ones."}, "notes": ["HSE06's band edges were sought on its k-mesh, at points where the ground state's bands lie at or near their edges, and where its own levels pointed to a narrower gap. So a place that symmetry doesn't fix is usually taken from those bands, and is only rough.", "Coordinates of k are in the reciprocal axes of the conventional cell."], "structure": {"cell": {"a": 3.255, "c": 21.233}, "sites": [["B", "6c", 0, 0, 0.0396], ["Se", "6c", 0, 0, 0.2504]], "relaxed_in": "r²SCAN+rVV10", "starting_structure": "a calculated one from the Open Quantum Materials Database"}, "values": {"band_gap_eV": 2.65, "gap_type": "indirect", "valence_top_at": "zone-boundary point k = (0, 0, 1.5)", "conduction_bottom_at": "near k = (0, 0.31, 0.48)", "least_direct_gap_eV": 3.94, "least_direct_gap_at": "near k = (0, 0.14, 1.25)", "band_gap_with_spin_orbit_eV": 2.63}, "ground_state": {"method": "r²SCAN+rVV10", "program": "dft", "energy_above_hull_meV_per_atom": 12, "band_gap_eV": 2.04, "magnetic_order": "none"}, "notes_on_the_results": {"notes": ["The gap with spin–orbit coupling is HSE06's, less the 0.02 eV that the coupling takes from the gap in r²SCAN on this structure.", "The remaining notes are on the crystal's structure and ground state.", "The crystal lies 12 meV per atom above another structure of this formula, one from our own calculations in space group C2/m."]}, "run_times": {"this_property": ["HSE06 single point with band energies, 2 runs (4 atoms, 196 k-points): 7 s (bands at 4 k-points) and 7 s (bands at 1 k-point) on 16 vCPUs (AMD EPYC).", "r²SCAN single point, 2 runs (4 atoms): 5 s (196 k-points) and 5 s (722 k-points) on 4 vCPUs (AMD EPYC).", "r²SCAN single point with band energies, 3 runs (4 atoms, 196 k-points): from 3 s (bands at 89 k-points) to 5 s (bands at 36 k-points) on 4 vCPUs (AMD EPYC), summing to 13 s.", "r²SCAN+SOC single point with band energies (4 atoms, 196 k-points, with a search for the band edges over many further k-points): 6 s on 4 vCPUs (AMD EPYC).", "Together these used 5.7 vCPU-minutes.", "Of these, the runs added for a study of the band edges with spin–orbit coupling (methods run: r²SCAN, r²SCAN+SOC) used 1.9 vCPU-minutes.", "A calculation may also rest on runs that weren't added for it."]}}